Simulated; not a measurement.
{"formula": "Sr2P2Se6", "space_group": "P2_1/c", "property": "infrared spectrum", "method": {"name": "r²SCAN+rVV10, from the harmonic vibrations at Γ and the Born charges, with the response to a field in r²SCAN", "program": "dft", "known_error": "In our tests of r²SCAN on 200 measured infrared and Raman lines of 41 crystals, half of the frequencies were within 1.6% and nine in ten within 7%, soft ones worst, but no intensity was compared with a measurement."}, "notes": ["By symmetry, the optical modes are 15Ag + 15Bg, seen in Raman spectra alone; and 14Au + 13Bu, seen in infrared spectra alone.", "Only a few kinds of bond are examined in naming a mode's motion, so it may also stretch others.", "The lines are at their harmonic, transverse frequencies. Stability away from Γ wasn't calculated. Intensities are areas, averaged over directions and for a mole of the formula as it's written. A relative one has the largest as 100, and is null where symmetry forbids the line. Brackets give the direction of the field that is absorbed. Only the main shares of the kinetic energy are given.", "The remaining notes are on the crystal's structure and ground state.", "The gap in r²SCAN+rVV10 is typically 20 to 30% too narrow, by our tests."], "structure": {"cell": {"a": 6.984, "b": 7.794, "c": 11.883, "beta": 124.42}, "sites": [["Sr", "4e", 0.213, 0.1084, 0.2511], ["P", "4e", 0.1227, 0.6064, 0.0636], ["Se", "4e", 0.109, 0.1965, 0.9461], ["Se", "4e", 0.28, 0.6996, 0.959], ["Se", "4e", 0.3676, 0.0018, 0.7655]], "relaxed_in": "r²SCAN+rVV10", "starting_structure": "a measured one from the Crystallography Open Database"}, "values": {"infrared_active_lines": 27, "strongest_line_cm-1": 448, "its_intensity_km_per_mol": 370, "total_intensity_km_per_mol": 1544, "highest_polar_longitudinal_frequency_cm-1": 479, "lines": [{"frequency_cm-1": 56, "symmetry": "Bg", "relative_intensity": null, "raman_active": true, "kinetic_energy": "Se 72%, Sr 25%", "motion": "turns P₂Se₆ groups"}, {"frequency_cm-1": 58, "symmetry": "Ag", "relative_intensity": null, "raman_active": true, "kinetic_energy": "Se 59%, Sr 39%", "motion": "turns P₂Se₆ groups"}, {"frequency_cm-1": 59, "symmetry": "Au (∥ b)", "relative_intensity": 0, "raman_active": false, "kinetic_energy": "Se 72%, Sr 17%", "motion": "shifts P₂Se₆ groups"}, {"frequency_cm-1": 60, "symmetry": "Bu (⊥ b)", "relative_intensity": 6, "raman_active": false, "kinetic_energy": "Se 70%, Sr 19%", "motion": "shifts P₂Se₆ groups"}, {"frequency_cm-1": 66, "symmetry": "Ag", "relative_intensity": null, "raman_active": true, "kinetic_energy": "Se 69%, Sr 27%", "motion": "turns P₂Se₆ groups"}, {"frequency_cm-1": 67, "symmetry": "Au (∥ b)", "relative_intensity": 0, "raman_active": false, "kinetic_energy": "Se 64%, Sr 34%"}, {"frequency_cm-1": 72, "symmetry": "Bg", "relative_intensity": null, "raman_active": true, "kinetic_energy": "Se 63%, Sr 35%"}, {"frequency_cm-1": 76, "symmetry": "Bu (⊥ b)", "relative_intensity": 2, "raman_active": false, "kinetic_energy": "Se 88%", "motion": "bends P₂Se₆ groups"}, {"frequency_cm-1": 76, "symmetry": "Ag", "relative_intensity": null, "raman_active": true, "kinetic_energy": "Se 52%, Sr 48%"}, {"frequency_cm-1": 82, "symmetry": "Ag", "relative_intensity": null, "raman_active": true, "kinetic_energy": "Sr 56%, Se 44%"}, {"frequency_cm-1": 86, "symmetry": "Bg", "relative_intensity": null, "raman_active": true, "kinetic_energy": "Se 62%, Sr 37%"}, {"frequency_cm-1": 86, "symmetry": "Au (∥ b)", "relative_intensity": 0, "raman_active": false, "kinetic_energy": "Se 80%, Sr 17%", "motion": "bends P₂Se₆ groups"}, {"frequency_cm-1": 90, "symmetry": "Au (∥ b)", "relative_intensity": 0, "raman_active": false, "kinetic_energy": "Se 77%", "motion": "shifts P₂Se₆ groups"}, {"frequency_cm-1": 94, "symmetry": "Bu (⊥ b)", "relative_intensity": 0, "raman_active": false, "kinetic_energy": "Se 68%, Sr 32%", "motion": "bends P₂Se₆ groups"}, {"frequency_cm-1": 95, "symmetry": "Bg", "relative_intensity": null, "raman_active": true, "kinetic_energy": "Se 94%", "motion": "turns P₂Se₆ groups"}, {"frequency_cm-1": 97, "symmetry": "Ag", "relative_intensity": null, "raman_active": true, "kinetic_energy": "Se 77%, Sr 22%", "motion": "turns P₂Se₆ groups"}, {"frequency_cm-1": 101, "symmetry": "Au (∥ b)", "relative_intensity": 0, "raman_active": false, "kinetic_energy": "Se 55%, Sr 43%"}, {"frequency_cm-1": 101, "symmetry": "Bu (⊥ b)", "relative_intensity": 35, "raman_active": false, "kinetic_energy": "Sr 62%, Se 31%"}, {"frequency_cm-1": 104, "symmetry": "Bg", "relative_intensity": null, "raman_active": true, "kinetic_energy": "Sr 52%, Se 46%"}, {"frequency_cm-1": 108, "symmetry": "Au (∥ b)", "relative_intensity": 26, "raman_active": false, "kinetic_energy": "Sr 66%, Se 30%"}, {"frequency_cm-1": 108, "symmetry": "Bu (⊥ b)", "relative_intensity": 19, "raman_active": false, "kinetic_energy": "Se 59%, Sr 38%"}, {"frequency_cm-1": 111, "symmetry": "Ag", "relative_intensity": null, "raman_active": true, "kinetic_energy": "Se 71%, Sr 27%"}, {"frequency_cm-1": 117, "symmetry": "Bg", "relative_intensity": null, "raman_active": true, "kinetic_energy": "Sr 75%, Se 25%"}, {"frequency_cm-1": 118, "symmetry": "Bu (⊥ b)", "relative_intensity": 2, "raman_active": false, "kinetic_energy": "Se 79%, Sr 18%", "motion": "bends P₂Se₆ groups"}, {"frequency_cm-1": 119, "symmetry": "Au (∥ b)", "relative_intensity": 1, "raman_active": false, "kinetic_energy": "Se 64%, Sr 35%", "motion": "bends P₂Se₆ groups"}, {"frequency_cm-1": 120, "symmetry": "Au (∥ b)", "relative_intensity": 5, "raman_active": false, "kinetic_energy": "Se 72%, Sr 25%", "motion": "bends P₂Se₆ groups"}, {"frequency_cm-1": 123, "symmetry": "Bu (⊥ b)", "relative_intensity": 20, "raman_active": false, "kinetic_energy": "Se 62%, Sr 37%"}, {"frequency_cm-1": 125, "symmetry": "Ag", "relative_intensity": null, "raman_active": true, "kinetic_energy": "Se 76%, Sr 21%", "motion": "bends P₂Se₆ groups"}, {"frequency_cm-1": 128, "symmetry": "Bg", "relative_intensity": null, "raman_active": true, "kinetic_energy": "Se 81%", "motion": "bends P₂Se₆ groups"}, {"frequency_cm-1": 131, "symmetry": "Ag", "relative_intensity": null, "raman_active": true, "kinetic_energy": "Se 75%, Sr 21%", "motion": "bends P₂Se₆ groups"}, {"frequency_cm-1": 133, "symmetry": "Bg", "relative_intensity": null, "raman_active": true, "kinetic_energy": "Se 77%, Sr 23%", "motion": "bends P₂Se₆ groups"}, {"frequency_cm-1": 139, "symmetry": "Au (∥ b)", "relative_intensity": 5, "raman_active": false, "kinetic_energy": "Se 77%, Sr 17%", "motion": "bends P₂Se₆ groups"}, {"frequency_cm-1": 140, "symmetry": "Ag", "relative_intensity": null, "raman_active": true, "kinetic_energy": "Se 79%, Sr 20%", "motion": "bends P₂Se₆ groups"}, {"frequency_cm-1": 141, "symmetry": "Bg", "relative_intensity": null, "raman_active": true, "kinetic_energy": "Se 77%, Sr 20%", "motion": "bends P₂Se₆ groups"}, {"frequency_cm-1": 145, "symmetry": "Bu (⊥ b)", "relative_intensity": 21, "raman_active": false, "kinetic_energy": "Se 84%", "motion": "bends P₂Se₆ groups"}, {"frequency_cm-1": 149, "symmetry": "Au (∥ b)", "relative_intensity": 2, "raman_active": false, "kinetic_energy": "Se 89%", "motion": "bends P₂Se₆ groups"}, {"frequency_cm-1": 156, "symmetry": "Bu (⊥ b)", "relative_intensity": 7, "raman_active": false, "kinetic_energy": "Se 74%, Sr 24%", "motion": "bends P₂Se₆ groups"}, {"frequency_cm-1": 158, "symmetry": "Ag", "relative_intensity": null, "raman_active": true, "kinetic_energy": "Se 87%", "motion": "bends P₂Se₆ groups"}, {"frequency_cm-1": 158, "symmetry": "Bg", "relative_intensity": null, "raman_active": true, "kinetic_energy": "Se 90%", "motion": "bends P₂Se₆ groups"}, {"frequency_cm-1": 168, "symmetry": "Ag", "relative_intensity": null, "raman_active": true, "kinetic_energy": "Se 82%", "motion": "bends P₂Se₆ groups"}, {"frequency_cm-1": 169, "symmetry": "Bg", "relative_intensity": null, "raman_active": true, "kinetic_energy": "Se 84%", "motion": "bends P₂Se₆ groups"}, {"frequency_cm-1": 185, "symmetry": "Bu (⊥ b)", "relative_intensity": 5, "raman_active": false, "kinetic_energy": "Se 75%, P 24%", "motion": "bends P₂Se₆ groups"}, {"frequency_cm-1": 188, "symmetry": "Au (∥ b)", "relative_intensity": 13, "raman_active": false, "kinetic_energy": "Se 78%, P 17%", "motion": "bends P₂Se₆ groups"}, {"frequency_cm-1": 222, "symmetry": "Bg", "relative_intensity": null, "raman_active": true, "kinetic_energy": "Se 97%"}, {"frequency_cm-1": 223, "symmetry": "Ag", "relative_intensity": null, "raman_active": true, "kinetic_energy": "Se 97%"}, {"frequency_cm-1": 299, "symmetry": "Bu (⊥ b)", "relative_intensity": 19, "raman_active": false, "kinetic_energy": "P 59%, Se 41%", "motion": "stretches P–Se symmetrically"}, {"frequency_cm-1": 302, "symmetry": "Au (∥ b)", "relative_intensity": 24, "raman_active": false, "kinetic_energy": "P 62%, Se 38%", "motion": "stretches P–Se symmetrically"}, {"frequency_cm-1": 448, "symmetry": "Bu (⊥ b)", "relative_intensity": 100, "raman_active": false, "kinetic_energy": "P 81%, Se 19%", "motion": "stretches P–Se antisymmetrically"}, {"frequency_cm-1": 453, "symmetry": "Au (∥ b)", "relative_intensity": 5, "raman_active": false, "kinetic_energy": "P 81%, Se 19%", "motion": "stretches P–Se antisymmetrically"}, {"frequency_cm-1": 455, "symmetry": "Ag", "relative_intensity": null, "raman_active": true, "kinetic_energy": "P 85%", "motion": "stretches P–Se antisymmetrically"}, {"frequency_cm-1": 458, "symmetry": "Bg", "relative_intensity": null, "raman_active": true, "kinetic_energy": "P 85%", "motion": "stretches P–Se antisymmetrically"}, {"frequency_cm-1": 465, "symmetry": "Au (∥ b)", "relative_intensity": 41, "raman_active": false, "kinetic_energy": "P 81%, Se 19%", "motion": "stretches P–Se antisymmetrically"}, {"frequency_cm-1": 470, "symmetry": "Ag", "relative_intensity": null, "raman_active": true, "kinetic_energy": "P 87%", "motion": "stretches P–Se antisymmetrically"}, {"frequency_cm-1": 472, "symmetry": "Bu (⊥ b)", "relative_intensity": 58, "raman_active": false, "kinetic_energy": "P 82%, Se 18%", "motion": "stretches P–Se antisymmetrically"}, {"frequency_cm-1": 473, "symmetry": "Bg", "relative_intensity": null, "raman_active": true, "kinetic_energy": "P 94%", "motion": "stretches P–Se"}, {"frequency_cm-1": 476, "symmetry": "Ag", "relative_intensity": null, "raman_active": true, "kinetic_energy": "P 95%", "motion": "stretches P–Se"}, {"frequency_cm-1": 485, "symmetry": "Bg", "relative_intensity": null, "raman_active": true, "kinetic_energy": "P 88%", "motion": "stretches P–Se antisymmetrically"}]}, "ground_state": {"method": "r²SCAN+rVV10", "program": "dft", "energy_above_hull_meV_per_atom": 0, "magnetic_order": "none"}, "notes_on_the_results": {"notes": ["The Born charges, as means over directions and each element's atoms, are 2.51 for Sr, 1.77 for P and −1.43 for Se. A line's dipole needn't follow from the mean Born charges, since their principal values run from 1.17 to 2.13 for P and from −2.06 to −0.99 for Se."]}, "run_times": {"this_property": ["r²SCAN+rVV10 finite-difference Γ-point phonons with their ground state (20 atoms, 36 k-points): 5.6 min on 16 vCPUs (AMD EPYC).", "r²SCAN DFPT permittivity and Born charges with their ground state (20 atoms, 36 k-points, further k-points of its own for the field's response): 45 s on 16 vCPUs (AMD EPYC).", "Together these used 1.7 vCPU-hours."]}}